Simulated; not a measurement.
{"material": "amorphous SiO₂/largely crystalline HfO₂ with an oxide layer of 75% Sr and 25% Ta", "family": "dipole layers between amorphous silica and largely crystalline hafnia", "design": {"dopant": "Sr", "codopant": "Ta", "share": 25}, "added_cations_1e14_per_cm2": {"Sr": 5.44, "Ta": 1.81}, "method": "Learned potentials made this structure. NEP89 quenched the two films, and PET-MAD relaxed them, and then, with every mass set to 25 u, melted the middle of the stack at 5000 K, held it at 3200 K for 4.5 ps, cooled it to 1400 K in 9 ps and then to 100 K, and relaxed it. r²SCAN at 500 eV (PAW, Γ point, dipole correction) then relaxed it for up to 12 steps, towards 0.12 eV/Å. Atoms tagged 0 stayed where the potentials put them, and those tagged 2 moved as one body. The undoped stacks' and crystalline oxides' values were calculated beforehand in the DFT code, with the same PAW files. A threshold shift is the vacuum step of a blank, which is the same stack with a layer of HfO₂, less this stack's.", "check_against_measurements": "This method missed its check: for six elements, differences between mean shifts were 0.32 V off, where 0.25 was allowed and predicting no change gives 0.44. That supports a large change's direction, and not its size. The other quantities are unchecked. Measured with Sr alone, in other stacks: the most negative of five caps of unknown dose (Kirsch et al., Applied Physics Letters, 2008), whose shifts were 0.25 to 0.6 V in size (Sivasubramani et al., VLSI Symposium 2007).", "limits": "There is no silicon channel, gate metal or fixed charge, and the layer was put at the interface by hand. The potentials have no explicit long-range electrostatics. PET-MAD's energies favour large dipoles more than r²SCAN's do, so it probably exaggerates differences between layers. The slab's free faces can set its gap. The melt's height is fixed by an assumed volume for each oxide, which the added thickness mostly repeats.", "note": "This is one small glass. Its step scatters from glass to glass by 0.6 to 1.2 V, depending on the layer, so only the mean of many is a prediction. A state's shares are as the DFT code divides it among the atoms, and another division would give other shares.", "zero_of_the_shifts": "The blank only adds HfO₂ to HfO₂, which should shift nothing, yet its vacuum step lies 0.26 ± 0.05 V from that of the stack with no layer, for an unknown cause. So the zero of these shifts is unsure by about that much, and those from the blank were mostly more negative than the measured ones.", "threshold_shift_of_all_cells_V": {"mean": -0.908, "standard_error": 0.078, "cells": 128, "mean_from_the_stack_with_no_layer": -0.643}, "r2SCAN": {"vacuum_step_hafnia_less_silica_eV": -0.366, "slab_gap_eV": 4.034, "highest_filled_state_shares": {"O": 0.94, "Si": 0.0, "Hf": 0.03, "Sr": 0.03, "Ta": 0.0}, "lowest_empty_state_shares": {"O": 0.67, "Si": 0.23, "Hf": 0.01, "Sr": 0.07, "Ta": 0.01}, "threshold_shift_V": -1.227, "largest_force_left_eV_per_angstrom": 0.098, "dopants": {"Sr": {"effective_coordination_number": 4.72, "oxygen_bond_angstrom": 2.533, "share_of_its_oxygens_on_Si": 0.38, "share_of_its_oxygens_on_Hf": 0.58}, "Ta": {"effective_coordination_number": 4.34, "oxygen_bond_angstrom": 1.887, "share_of_its_oxygens_on_Si": 0.0, "share_of_its_oxygens_on_Hf": 0.62}}, "Si_O_Si_bridges": 45, "oxygens_on_one_Si": 6, "O_O_bonds": 0}, "structure_from_the_learned_potentials": {"cell_angstrom": [10.5, 10.5, 29.0], "elements": "O O O Si O Si O Si O O O Si Si O Si O Si O O Si O O O Si Si O O O Si Si O Si O Si O Si O Si O Si O O Si O Si O O O O Si O O O O O O O O O O Si O Si O Si O O O O O Si O O O O O Hf O Hf Hf Hf Hf O O O O Hf O O Hf O O Hf O O Hf O O Hf O O O Hf O O O O Hf O Hf Hf O O O Hf O Hf O Hf O Hf O O Hf O O O O O O O O O O Hf Hf O Hf O Hf O O Hf O Sr O O Sr O O O Sr Sr O Ta O Sr Ta O O O O Sr", "tags": "0001011001011100000101101101110001101010100110110100101011000011010100011111211122112121222222122211211121212212221112121112222121121121221221121111111111111111111", "positions_angstrom": [[5.747, 2.725, 7.467], [1.735, 3.892, 5.499], [0.318, 4.396, 7.645], [6.129, 3.163, 8.958], [6.294, 5.914, 7.328], [3.37, 3.615, 10.416], [3.146, 2.145, 11.132], [0.259, 4.372, 6.018], [9.318, 0.576, 5.237], [0.969, 6.707, 12.316], [5.131, 6.697, 5.232], [8.543, 8.811, 12.404], [0.942, 4.992, 9.032], [0.544, 1.835, 12.001], [8.843, 1.992, 5.897], [10.344, 5.91, 5.615], [7.461, 5.685, 8.43], [9.013, 8.357, 5.877], [1.593, 8.544, 7.601], [6.367, 7.679, 10.674], [6.5, 4.325, 5.276], [5.522, 8.797, 9.77], [9.271, 10.244, 12.034], [5.953, 2.95, 5.878], [1.705, 7.85, 9.03], [5.464, 6.703, 11.597], [3.918, 0.04, 8.464], [1.94, 3.909, 9.711], [0.012, 6.927, 11.074], [4.229, 8.937, 8.793], [9.634, 3.344, 5.407], [9.035, 6.769, 6.079], [1.346, 0.962, 8.27], [2.145, 1.731, 12.467], [2.425, 7.564, 16.114], [6.416, 5.857, 5.698], [0.471, 8.086, 10.006], [2.049, 9.017, 6.118], [6.534, 2.054, 10.068], [10.226, 0.905, 8.3], [7.173, 6.682, 9.689], [4.352, 7.884, 7.57], [3.193, 3.701, 6.227], [1.88, 6.278, 8.721], [5.211, 5.162, 12.104], [0.735, 9.336, 5.261], [3.018, 8.47, 9.763], [6.43, 4.181, 11.59], [9.304, 1.963, 7.466], [6.891, 2.584, 11.633], [8.743, 6.346, 7.652], [9.842, 10.011, 7.574], [3.736, 4.73, 11.529], [4.4, 3.028, 5.314], [7.012, 8.782, 11.723], [3.531, 5.275, 6.708], [4.661, 3.72, 9.431], [2.544, 0.235, 12.847], [7.236, 1.981, 5.562], [2.794, 10.474, 6.226], [9.833, 9.723, 5.973], [7.792, 6.409, 5.124], [9.648, 1.212, 11.425], [8.519, 2.348, 11.771], [3.943, 6.858, 6.334], [9.77, 1.018, 9.829], [7.516, 4.09, 8.746], [9.088, 7.506, 11.57], [2.828, 7.73, 5.521], [3.059, 2.506, 7.349], [2.815, 0.906, 7.579], [6.046, 1.744, 12.655], [10.06, 2.653, 14.918], [5.415, 4.274, 16.391], [0.63, 5.168, 18.386], [0.526, 7.718, 17.9], [0.454, 5.564, 23.446], [9.257, 2.852, 20.27], [5.59, 9.344, 18.443], [0.349, 1.332, 19.729], [2.205, 8.228, 22.341], [7.453, 5.565, 23.446], [2.209, 7.519, 20.108], [8.213, 4.548, 13.977], [7.455, 6.817, 21.862], [5.754, 0.215, 20.01], [9.204, 8.228, 22.344], [7.294, 8.126, 18.035], [7.452, 4.093, 22.058], [5.701, 2.977, 22.348], [0.453, 9.343, 22.058], [9.202, 4.417, 23.873], [7.455, 0.312, 23.452], [7.452, 1.566, 21.87], [3.694, 4.949, 18.829], [0.454, 0.311, 23.452], [5.708, 9.665, 23.874], [2.204, 4.415, 23.876], [4.023, 1.389, 19.763], [1.013, 10.194, 18.912], [7.456, 9.346, 22.055], [5.704, 8.063, 20.223], [7.376, 1.497, 19.686], [5.548, 2.829, 20.22], [5.698, 1.609, 23.824], [9.002, 0.388, 19.699], [2.202, 6.857, 23.814], [1.336, 6.034, 16.596], [5.703, 6.86, 23.816], [3.952, 5.564, 23.444], [4.085, 3.903, 14.969], [3.95, 4.091, 22.056], [9.202, 9.663, 23.876], [9.205, 1.607, 23.824], [2.217, 9.038, 17.658], [8.692, 4.558, 16.668], [9.37, 3.942, 18.534], [2.201, 1.605, 23.827], [0.309, 6.779, 19.671], [5.701, 4.419, 23.87], [4.085, 6.669, 19.676], [2.216, 2.262, 20.147], [3.64, 10.302, 18.59], [2.201, 2.974, 22.351], [0.453, 6.816, 21.861], [3.954, 6.817, 21.861], [2.206, 9.662, 23.871], [5.21, 9.939, 16.338], [9.206, 6.858, 23.818], [6.082, 5.677, 19.37], [4.221, 1.938, 15.33], [0.453, 1.564, 21.869], [4.133, 7.884, 18.127], [1.381, 10.041, 16.193], [9.202, 2.976, 22.35], [5.452, 4.05, 18.393], [3.95, 1.566, 21.869], [5.706, 8.228, 22.342], [6.946, 0.488, 17.841], [3.956, 0.312, 23.452], [3.958, 9.344, 22.058], [9.285, 8.072, 20.191], [7.514, 7.033, 19.72], [0.454, 4.091, 22.059], [1.204, 8.562, 14.191], [8.693, 8.555, 13.961], [2.361, 2.91, 13.561], [0.428, 4.527, 13.371], [4.709, 2.105, 17.917], [10.365, 5.512, 10.169], [8.973, 5.633, 19.595], [4.734, 0.106, 11.748], [1.584, 1.903, 16.057], [0.041, 6.281, 15.198], [8.412, 3.312, 15.285], [7.133, 1.886, 15.438], [8.127, 6.642, 15.296], [5.634, 1.208, 16.415], [0.039, 2.35, 18.002], [7.424, 3.131, 18.416], [5.047, 5.103, 13.692], [2.386, 4.486, 15.775], [9.314, 9.618, 17.766]]}, "structure_after_r2SCAN": {"cell_angstrom": [10.5, 10.5, 29.0], "elements": "O O O Si O Si O Si O O O Si Si O Si O Si O O Si O O O Si Si O O O Si Si O Si O Si O Si O Si O Si O O Si O Si O O O O Si O O O O O O O O O O Si O Si O Si O O O O O Si O O O O O Hf O Hf Hf Hf Hf O O O O Hf O O Hf O O Hf O O Hf O O Hf O O O Hf O O O O Hf O Hf Hf O O O Hf O Hf O Hf O Hf O O Hf O O O O O O O O O O Hf Hf O Hf O Hf O O Hf O Sr O O Sr O O O Sr Sr O Ta O Sr Ta O O O O Sr", "tags": "0001011001011100000101101101110001101010100110110100101011000011010100011111211122112121222222122211211121212212221112121112222121121121221221121111111111111111111", "positions_angstrom": [[5.747, 2.725, 7.467], [1.735, 3.892, 5.499], [0.318, 4.396, 7.645], [6.137, 3.151, 8.96], [6.294, 5.914, 7.328], [3.369, 3.539, 10.399], [3.134, 2.042, 11.042], [0.259, 4.372, 6.018], [9.318, 0.576, 5.237], [0.991, 6.608, 12.261], [5.131, 6.697, 5.232], [8.526, 8.726, 12.426], [0.948, 4.973, 9.032], [0.542, 1.736, 11.94], [8.843, 1.992, 5.897], [10.344, 5.91, 5.615], [7.461, 5.685, 8.43], [9.013, 8.357, 5.877], [1.593, 8.544, 7.601], [6.335, 7.634, 10.673], [6.5, 4.325, 5.276], [5.494, 8.772, 9.793], [9.254, 10.155, 12.037], [5.953, 2.95, 5.878], [1.687, 7.837, 9.031], [5.424, 6.635, 11.559], [3.918, 0.04, 8.464], [1.94, 3.886, 9.706], [0.002, 6.867, 11.057], [4.215, 8.937, 8.8], [9.634, 3.344, 5.407], [9.035, 6.769, 6.079], [1.346, 0.962, 8.27], [2.144, 1.622, 12.376], [2.339, 7.346, 16.015], [6.416, 5.857, 5.698], [0.437, 8.045, 9.992], [2.049, 9.017, 6.118], [6.573, 2.022, 10.025], [10.226, 0.905, 8.3], [7.172, 6.68, 9.68], [4.352, 7.884, 7.57], [3.193, 3.701, 6.227], [1.877, 6.267, 8.718], [5.213, 5.089, 12.081], [0.735, 9.336, 5.261], [2.996, 8.463, 9.757], [6.447, 4.152, 11.519], [9.304, 1.963, 7.466], [6.894, 2.549, 11.591], [8.743, 6.346, 7.652], [9.842, 10.011, 7.574], [3.737, 4.628, 11.532], [4.4, 3.028, 5.314], [6.997, 8.704, 11.738], [3.531, 5.275, 6.708], [4.656, 3.677, 9.416], [2.531, 0.128, 12.774], [7.236, 1.981, 5.562], [2.794, 10.474, 6.226], [9.833, 9.723, 5.973], [7.792, 6.409, 5.124], [9.63, 1.119, 11.415], [8.507, 2.252, 11.766], [3.943, 6.858, 6.334], [9.737, 0.945, 9.816], [7.516, 4.09, 8.746], [9.088, 7.429, 11.593], [2.828, 7.73, 5.521], [3.059, 2.506, 7.349], [2.815, 0.906, 7.579], [6.004, 1.749, 12.604], [10.073, 2.437, 14.778], [5.333, 4.064, 16.292], [0.532, 4.916, 18.267], [0.432, 7.467, 17.78], [0.351, 5.282, 23.317], [9.155, 2.6, 20.133], [5.495, 9.099, 18.312], [0.251, 1.079, 19.607], [2.102, 7.947, 22.212], [7.35, 5.283, 23.317], [2.107, 7.277, 19.964], [8.206, 4.326, 13.84], [7.351, 6.535, 21.733], [5.654, -0.035, 19.873], [9.1, 7.946, 22.215], [7.191, 7.877, 17.892], [7.348, 3.811, 21.929], [5.597, 2.695, 22.219], [0.349, 9.062, 21.929], [9.098, 4.135, 23.744], [7.351, 0.031, 23.323], [7.348, 1.284, 21.741], [3.583, 4.703, 18.715], [0.35, 0.03, 23.323], [5.604, 9.384, 23.744], [2.1, 4.133, 23.746], [3.925, 1.135, 19.643], [0.908, 9.939, 18.813], [7.353, 9.064, 21.926], [5.606, 7.825, 20.086], [7.283, 1.251, 19.559], [5.443, 2.575, 20.086], [5.595, 1.327, 23.695], [8.9, 0.14, 19.565], [2.098, 6.575, 23.684], [1.244, 5.822, 16.502], [5.6, 6.578, 23.686], [3.849, 5.283, 23.315], [4.036, 3.733, 14.838], [3.846, 3.81, 21.926], [9.098, 9.382, 23.747], [9.101, 1.325, 23.695], [2.129, 8.798, 17.575], [8.642, 4.288, 16.516], [9.274, 3.684, 18.402], [2.097, 1.323, 23.697], [0.2, 6.517, 19.551], [5.597, 4.137, 23.741], [3.989, 6.422, 19.551], [2.117, 2.003, 20.017], [3.544, 10.062, 18.46], [2.098, 2.692, 22.222], [0.35, 6.534, 21.731], [3.85, 6.535, 21.731], [2.102, 9.381, 23.742], [5.12, 9.756, 16.192], [9.102, 6.576, 23.689], [5.976, 5.44, 19.239], [4.213, 1.766, 15.174], [0.35, 1.283, 21.74], [4.044, 7.639, 17.998], [1.308, 9.835, 16.119], [9.098, 2.695, 22.22], [5.347, 3.811, 18.29], [3.847, 1.284, 21.739], [5.603, 7.947, 22.212], [6.859, 0.251, 17.72], [3.852, 0.03, 23.322], [3.854, 9.063, 21.928], [9.182, 7.809, 20.061], [7.413, 6.791, 19.596], [0.35, 3.81, 21.929], [1.143, 8.38, 14.159], [8.642, 8.444, 13.979], [2.39, 2.808, 13.446], [0.427, 4.389, 13.315], [4.593, 1.867, 17.784], [10.337, 5.471, 10.135], [8.854, 5.384, 19.425], [4.764, -0.023, 11.892], [1.574, 1.695, 16.004], [-0.038, 6.079, 15.092], [8.401, 3.057, 15.122], [7.119, 1.635, 15.314], [8.028, 6.401, 15.21], [5.592, 1.011, 16.307], [-0.047, 2.095, 17.868], [7.322, 2.889, 18.28], [5.076, 5.023, 13.667], [2.333, 4.31, 15.65], [9.223, 9.372, 17.635]]}, "run_times": ["melt and quench of 2 cells with the learned potential PET-MAD, 64 runs (163 atoms): 2,571 to 5,003 s each on 4 vCPUs (AMD EPYC, Intel Xeon).", "r²SCAN relaxation, 128 runs (163 atoms): 130 to 856 s each on 16 vCPUs (AMD EPYC, Intel Xeon).", "HSE06 single point, 4 runs (163 atoms): 419 to 709 s each on 16 vCPUs (AMD EPYC, Intel Xeon)."]}